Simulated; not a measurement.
{"formula": "BaSrAg2Bi2", "space_group": "P-3m1", "property": "plasma frequency and Fermi velocity", "method": {"name": "r²SCAN+rVV10", "program": "The DFT code and BoltzTraP2 26.3.1", "known_error": "In our tests on 28 metals, its plasma frequencies missed the measured ones by 13% in the median and were mostly too high, most of all in the magnets Fe and FeSn, at 1.7 and 2.6 times the measured."}, "caution": "Some of these results are doubtful; see the notes after them.", "structure": {"cell": {"a": 4.919, "c": 8.874}, "sites": [["Ba", "1a", 0, 0, 0], ["Sr", "1b", 0, 0, 0.5], ["Ag", "2d", "1/3", "2/3", 0.2754], ["Bi", "2d", "1/3", "2/3", 0.7428]], "relaxed_in": "r²SCAN+rVV10", "starting_structure": "a calculated one from the Alexandria database"}, "values": {"plasma_frequency_eV": null, "rms_fermi_velocity_1e5_m_per_s": null, "resistivity_times_mean_free_path_1e-16_ohm_m2": null}, "ground_state": {"method": "r²SCAN+rVV10", "program": "dft", "energy_above_hull_meV_per_atom": 0, "magnetic_order": "none"}, "notes_on_the_results": {"notes": ["The sums over the Fermi surface are at 300 K, without spin–orbit coupling. The plasma frequency is Drude's, unscreened. All electrons are taken to have one mean free path λ, which isn't calculated. Correlations that make electrons heavier are left out. The figures below failed a check, so they are only a guide, and aren't given as values.", "The plasma frequency is 0.33 eV in the ab plane and 0.09 along c, with a root mean square of 0.27. The root-mean-square velocity is 4.96 × 10⁵ m/s. On their own k-mesh, these sums have 0.004 states per eV and atom at the Fermi level.", "The resistivity times λ is 2800 × 10⁻¹⁶ Ω m² in the ab plane and 17000 along c, with a harmonic mean of 3900. A product of over 999 isn't given as a value, since it is only rough, and the k-mesh's noise can make it far too low.", "With under 0.02 states per eV and atom at the Fermi level the sums are unsure, since the k-meshes may miss or misjudge such small pockets of carriers.", "A plasma frequency under 0.2 eV may be mostly the k-mesh's noise.", "A check of the slopes at some points suggests that the interpolation makes the plasma frequency about 4% too high.", "The remaining notes are on the crystal's structure and ground state.", "The ground state's bands, in r²SCAN+rVV10, touch or overlap only slightly, and that functional can close a real gap."]}, "run_times": {"this_property": ["r²SCAN+rVV10 single point with band energies (6 atoms, 288 k-points, bands at 54 k-points): 14 s on 4 vCPUs (AMD EPYC).", "r²SCAN+rVV10 single point with band energies, 23 runs (6 atoms, 288 k-points): from 9 s (bands at 320 k-points) to 35 s (bands at 1,862 k-points) on 16 vCPUs (AMD EPYC), summing to 7.7 min.", "BoltzTraP2, band interpolation and Boltzmann transport, 5 runs (6 atoms, 4 bands): from 3 s (54 irreducible k-points) to 38 s (2,603 irreducible k-points) on 4 vCPUs (AMD EPYC), summing to 52 s.", "BoltzTraP2, band interpolation and Boltzmann transport, 2 runs (6 atoms, 4 bands): 3.4 min (7,191 irreducible k-points) and 16 min (14,892 irreducible k-points) on 32 vCPUs.", "Together these used 12 vCPU-hours."]}}